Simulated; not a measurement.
{"formula": "TiV2Ir", "space_group": "Ama2", "property": "magnetic moments under pressure", "method": {"name": "r²SCAN, from cells of slightly less and more volume with the shape and atoms relaxed, at 0 K", "program": "dft", "known_error": "In our tests of r²SCAN on three strongly magnetic metals, the net moment's fall with pressure was within 12% of the measured one in two of them, but three times too small in YFe₂, and in 29 crystals whose d ln m/d ln V was 1 or more, another meta-GGA found no magnetic order in half, and typically differed by a factor of two in the rest."}, "notes": ["The values leave out spin–orbit coupling."], "caution": "Some of these results are doubtful; see the notes after them.", "values": {"log_moment_slope_with_log_volume": 11.6, "hydrostatic_bulk_modulus_GPa": 217}, "structure": {"cell": {"a": 4.813, "b": 6.847, "c": 6.855}, "sites": [["Ti", "4b", 0.25, 0.1253, 0], ["V", "4a", 0, 0, 0.3724], ["V", "4b", 0.25, 0.3733, 0.2485], ["Ir", "4b", 0.25, 0.2461, 0.6238]], "relaxed_in": "r²SCAN", "starting_structure": "a calculated one from the Open Quantum Materials Database"}, "ground_state": {"method": "r²SCAN", "program": "dft", "energy_above_hull_meV_per_atom": 42, "magnetic_order": "antiferromagnetic"}, "notes_on_the_results": {"notes": ["With 2% less and more volume (steps of 0.02 in ln V), and the shape and atoms relaxed, in the same magnetic order, the pressure changes by +4.52 and −4.15 GPa, which is a bulk modulus of 217 GPa. Each 1% of volume changes a by 0.27%, b by 0.36% and c by 0.36%.", "The integral of the spin density's size, which is 0.18 μB per atom, changes by −24.89% when squeezed and by +21.40% when stretched, so d ln m/d ln V is 11.57.", "Its elastic constants didn't settle whether the structure is mechanically stable, and these results are for it with its symmetry kept.", "The remaining notes are on the crystal's structure and ground state.", "DFT often gives a metal weak moments that the real one lacks, so this one's may not be real."]}, "run_times": {"this_property": ["r²SCAN relaxation in a fixed cell, 7 runs (16 atoms, 350 k-points, spin-polarised): from 35 s (1 step) to 2.3 min (4 steps) on 16 vCPUs, summing to 7.5 min."]}}